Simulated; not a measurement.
{"property": "binding of a point defect to a dislocation", "host": "SiC", "host_structure": "4H", "dislocation": "basal 90° Shockley partial", "burgers_vector": "1/3⟨1-100⟩, 1.78 Å long", "line": "⟨11-20⟩", "glide_plane": "(0001)", "core": "C core", "form": "glide set, with the single-period reconstruction, which in r²SCAN lies 0.08 eV/Å above the lowest form found", "defect": "Ni in place of Si", "series": ["Substitutes for Si, and its vacancy, at the basal 90° Shockley partial (C core; single period) in 4H-SiC, by defect", "Ni in place of Si at the dislocations of 4H-SiC, by dislocation"], "definition": "The defect's energy in the perfect crystal less that at its best place found at the core, each over the same cell without it, so that a positive value means attraction. The defect is defined by the atoms added and removed, and may take any shape. The main value has the Fermi level at the middle of each method's own gap, and on each side the charge that HSE06 makes stable there, among those found. The cores' own bands keep their filling.", "cell": "A periodic cell of 896 atoms, 12.3 Å long along the line, has two straight dislocations of opposite sign, joined by a ribbon of single Shockley stacking fault. Each lies 19 Å from the nearest other, and the cell was strained to cancel its mean stress, except along the line. The two cores are chemically unlike. One dislocation takes the defect.", "method": "Plane-wave PAW DFT in our DFT code, at 0 K, with no vibrations or spin–orbit coupling. Every run has a cutoff of 330 eV (the middle of its fade, and below the program's default for many elements) and Gaussian smearing of 0.01 eV. r²SCAN relaxed the structures, at its own lattice. The values in HSE06 and a dielectric-dependent r²SCAN hybrid (15.1% exact exchange, which is 1/ε∞ in r²SCAN) are single points on those. Each supercell's energy follows our DFT code's search for lower electronic states, magnetic ones included. The reference is a perfect supercell of 896 atoms with the same length along the line. Forces are under 0.02 eV/Å, at the k-point (¼, ¼, ¼). Charged cells have Kumagai and Oba's correction, with r²SCAN's static permittivity (a mean of 10.0), and the two cells are aligned by the potential at the atoms farthest from the cores. A charge counts only where our own test finds its carriers bound to the defect, and not spread through the cell or along a core. A carrier that only a hybrid's own relaxation would trap is missed.", "search": "At the core the learned potential PET-OMat made 56 relaxations, from unlike sites and from random leaps. At each charge of the main search another learned potential relaxed 33 starts. DFT relaxed 15 structures: the lowest of those and some sites picked for their strain or bonding, and at other charges its own lowest and some with a bond opened. The perfect crystal was searched likewise, with 10 in DFT.", "known_errors": "This kind of calculation missed its small check against measurements. In Si, r²SCAN binds neutral O 44% and neutral B 90% more strongly than measured, and neutral Au 53% more weakly, though measurements average over sites. A weaker check of sites, mostly against images of nitride alloys, passed with 9 of 10: in eight cases in GaN, AlN and diamond (four from one experiment) r²SCAN puts the solute on the observed side of the core, as its size alone would, and in GaN it picks the dislocation that gathers more Al, but not the one that gathers more Mg. Binding energies in other hosts, and the charge levels, are unchecked. In 15 repeats, a cell with 1.8 times the atoms changed r²SCAN's binding by 0.025 eV (3%) on average, and by up to 0.08 eV (20%) for a charged dopant in GaAs. In 5, a longer line changed it by 0.016 eV (1%) on average. In 29 random cases, two searches from different seeds, one twice as wide and neither with exchanges of atoms, gave main values within 0.05 eV in 25. For a vacancy and an interstitial in SiC they differed by 0.6 and 0.7 eV (19 and 66%). In 6 cases the energy at some charge differed by over 0.1 eV, so the other charges and the levels are less sure. On 67 bindings in 14 semiconductors, r²SCAN in VASP differed by 0.024 eV (2%) on average, and at most by 0.18 eV (43%), for Cu in InP. That leaves out five in which VASP ended in another spin state, and those in which it gave no value. In 58 tests of r²SCAN, PBEsol and RPBE on small cells, these settings gave forces within 0.5% of those at 600 eV with the default cores.", "charge": {"at_the_core": 0, "in_the_perfect_crystal": -1}, "binding_energy_eV": {"r²SCAN": 0.86, "HSE06": 0.79, "dielectric-dependent r²SCAN hybrid": 0.72}, "agreement": "All find attraction. They span 0.14 eV, or 18% of their mean size.", "by_charge": {"+2": {"r²SCAN at the core": "leaves holes in a band", "r²SCAN in the perfect crystal": "4 C at 1.91–1.92 Å, 0.0 μB, and metastable, as freeing carriers to a band gains 0.07 eV"}, "+1": {"r²SCAN at the core": "4 C at 1.85–2.14 Å, 1.0 μB", "r²SCAN in the perfect crystal": "4 C at 1.92–1.93 Å, 1.0 μB", "binding_eV": {"r²SCAN": 1.54, "HSE06": 1.68}}, "0": {"r²SCAN at the core": "4 C at 1.86–2.08 Å, 2.0 μB", "r²SCAN in the perfect crystal": "4 C at 1.94–1.96 Å, 2.0 μB", "binding_eV": {"r²SCAN": 1.4, "HSE06": 1.54}}, "−1": {"r²SCAN at the core": "4 C at 1.91–2.09 Å, 3.0 μB", "r²SCAN in the perfect crystal": "4 C at 1.97–1.99 Å, 3.0 μB", "binding_eV": {"r²SCAN": 0.67, "HSE06": 0.67}}, "−2": {"r²SCAN at the core": "4 C at 1.95–2.09 Å, 2.0 μB", "r²SCAN in the perfect crystal": "4 C at 2.00–2.01 Å, 2.0 μB", "binding_eV": {"r²SCAN": 0.76, "HSE06": 0.72}}}, "charge_levels": {"about": "Transitions between the charges that count, in eV above the perfect crystal's valence edge, so with no shallow, hydrogen-like ones. HSE06 has only the charges that r²SCAN makes stable in or near its gap, at the core or in the crystal. The core's are given only within the window in which the clean core stays neutral, as judged by the clean array's bands and by opening a bond to trap two carriers.", "r²SCAN": {"crystal's_gap": 2.61, "in_the_perfect_crystal": {"+1/0": 0.33, "0/−1": 0.77, "−1/−2": 2.13}, "window": [0.51, 2.07], "at_the_core": {"0/−1": 1.49, "−1/−2": 2.04}, "binding_eV_with_the_Fermi_level_at_the_window's_ends": [1.4, 0.7]}, "HSE06": {"crystal's_gap": 3.14, "in_the_perfect_crystal": {"+1/0": 0.4, "0/−1": 0.82, "−1/−2": 2.28}, "window": [0.51, 2.61], "at_the_core": {"+1/0": 0.54, "0/−1": 1.69, "−1/−2": 2.23}, "binding_eV_with_the_Fermi_level_at_the_window's_ends": [1.57, 0.72]}}, "by_place": {"about": "r²SCAN's binding at each unlike place that it relaxed, with the charge 0 there and in the perfect crystal. The crystal has hexagonal and cubic sites, and the reference is the lower, so a place of the other sort includes their difference.", "columns": ["x from the core's middle (Å)", "y", "the clean site's volume (% over the crystal's)", "nearest atoms", "binding (eV)"], "rows": [[1.5, 0.6, 2.7, "4 C at 1.86–2.08 Å", 1.4], [-1.6, 0.6, 2.1, "4 C at 1.86–2.13 Å", 1.36], [-1.4, -1.8, -4.9, "4 C at 1.90–1.92 Å, with 0 μB, for 2 in the crystal", 0.76], [1.2, -1.9, -5.9, "4 C at 1.88–1.95 Å", 0.48], [0.4, 3.1, 6.3, "4 C at 1.94–2.04 Å", 0.37], [-5.8, -9.4, 0.3, "4 C at 1.94–1.95 Å", 0.0, "between the dislocations"]]}, "structures_in_r²SCAN": {"about": "Of the main states. Atoms are given in Å from the guest, with z along the line, and at the core y normal to (0001). The crystal's nearest neighbours are 1.89 Å apart. A Löwdin charge depends on its basis, and suits only a comparison of the two places.", "clean_core": {"period_ang": 3.08, "in_6.16_ang_of_line": {"rings_of_3_4_5_or_7_atoms": {"5": 2, "7": 6}, "atoms_without_their_four_usual_neighbours": {"C bonded to 1 C and 3 Si": 4}}, "shortest_and_longest_bonds_ang": {"Si–C": [1.82, 1.99], "C–C": [1.72, 1.72]}, "least_and_greatest_bond_angle_deg": [96, 134]}, "at_the_core": {"ang_from_the_core's_middle": 1.6, "side": "away from the extra half-plane (stretched)", "clean_site's_Voronoi_volume_percent_over_the_crystal's": 2.7, "clean_site's_neighbours": {"C": 4}, "electron's_potential_energy_at_the_clean_site_over_the_far_atoms'_eV": -0.18, "nearest_atoms": "4 C at 1.86–2.08 Å", "ang_off_its_site": 0.13, "host_atoms_that_moved_over_0.3_bonds": 0, "Lowdin_charge_e": 1.03, "moment_added_to_the_cell_muB": 2.0, "guest's_Hirshfeld_moment_muB": 1.03, "atoms": ["Ni 0.00 0.00 0.00", "C -0.71 -0.75 -1.55", "C -0.12 2.01 -0.36", "C -0.84 -0.78 1.72", "C 1.99 -0.58 -0.26", "C -2.18 -0.70 -0.85", "Si -0.29 -2.55 1.27", "Si -1.06 2.53 1.15", "Si 0.09 0.05 3.02", "Si 2.77 0.12 1.27", "Si 1.67 2.60 -0.34", "Si 0.13 0.06 -3.15", "Si -0.26 -2.59 -1.81", "Si -3.11 0.06 0.82", "C -2.33 -0.74 2.26", "Si 2.27 -2.42 -0.30", "Si 2.82 0.12 -1.78", "C -0.10 1.94 2.75", "Si -1.05 2.57 -1.91"]}, "in_the_perfect_crystal": {"nearest_atoms": "4 C at 1.97–1.99 Å", "ang_off_its_site": 0.0, "host_atoms_that_moved_over_0.3_bonds": 0, "Lowdin_charge_e": 1.12, "moment_added_to_the_cell_muB": 3.0, "guest's_Hirshfeld_moment_muB": 1.58, "charge_correction_eV": 0.07, "atoms": ["Ni 0.00 0.00 0.00", "C -0.93 -0.66 1.61", "C -0.93 -0.66 -1.61", "C 1.86 -0.66 0.00", "C 0.00 1.99 0.00", "Si -0.01 0.00 -3.07", "Si -0.01 0.00 3.07", "Si -2.66 0.00 -1.54", "Si 2.66 0.00 1.53", "Si 2.66 0.00 -1.53", "Si -2.66 0.00 1.54", "Si 1.78 -2.50 0.00", "Si -0.89 -2.50 -1.54", "Si -0.89 -2.50 1.54", "Si 1.77 2.52 0.00", "Si -0.88 2.52 1.53", "Si -0.88 2.52 -1.53"]}}, "run_times": ["r²SCAN relaxation of the host alone in the dipole's cell, with a search for lower electronic states, in our DFT code (896 atoms): 529 s on 32 vCPUs (AMD EPYC).", "a search of a defect's sites and shapes, with the learned potential PET-OMat, 2 runs (896 atoms): 160 to 168 s each on 16 vCPUs (AMD EPYC, Intel Xeon).", "r²SCAN relaxation of the defect in the dipole's cell, with a search for lower electronic states, in our DFT code, 15 runs (896 atoms): 62 to 209 s each on one H100.", "relaxations with a learned potential, and not DFT, 10 runs (896 atoms): 5 to 10 s each on one shared H100.", "HSE06 single point of the defect in the dipole's cell, with a search for lower electronic states, in our DFT code, 4 runs (896 atoms): 122 to 501 s each on one H100.", "HSE06 single point of the host alone in the dipole's cell, with a search for lower electronic states, in our DFT code (896 atoms): 61 s on one H200.", "r²SCAN relaxation of carriers that the clean core traps, in the dipole's cell, with a search for lower electronic states, in our DFT code, 2 runs (896 atoms): 3,020 to 3,118 s each on 32 vCPUs (AMD EPYC).", "dielectric-dependent r²SCAN hybrid single point of the defect in the dipole's cell, with a search for lower electronic states, in our DFT code (896 atoms): 157 s on one H100.", "dielectric-dependent r²SCAN hybrid single point of the host alone in the dipole's cell, with a search for lower electronic states, in our DFT code (896 atoms): 83 s on one H100.", "r²SCAN relaxation of the host alone in the perfect supercell, with a search for lower electronic states, in our DFT code (896 atoms): 455 s on 32 vCPUs (AMD EPYC).", "r²SCAN relaxation of the defect in the perfect supercell, with a search for lower electronic states, in our DFT code, 10 runs (896 atoms): 64 to 126 s each on one H100.", "HSE06 single point of the defect in the perfect supercell, with a search for lower electronic states, in our DFT code, 5 runs (896 atoms): 82 to 235 s each on one H100.", "HSE06 single point of the host alone in the perfect supercell, with a search for lower electronic states, in our DFT code (896 atoms): 61 s on one H200.", "dielectric-dependent r²SCAN hybrid single point of the defect in the perfect supercell, with a search for lower electronic states, in our DFT code (896 atoms): 104 s on one H100.", "dielectric-dependent r²SCAN hybrid single point of the host alone in the perfect supercell, with a search for lower electronic states, in our DFT code (896 atoms): 88 s on one H100."]}